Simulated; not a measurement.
{"formula": "Sr8Bi4OF2", "space_group": "I4/mmm", "property": "large polarons", "method": {"name": "r²SCAN+rVV10, by Fröhlich's model and Feynman's solution of it, from the band masses, the Born charges and the vibrations at Γ, with the response to a field in r²SCAN", "program": "dft", "known_error": "In our tests on six simple semiconductors and halides, the electrons' coupling lay within 20% of the value that follows from measurements in five (listed by Devreese, arXiv:cond-mat/0004497) and was half of it in CuCl (whose measured phonon we took from memory), and holes, edges of d or f bands and compounds of Pb, Bi or Po weren't tested."}, "notes": ["The values leave out spin–orbit coupling.", "The remaining notes are on the crystal's structure and ground state.", "Without spin–orbit coupling, the gap in r²SCAN+rVV10 of a compound of Pb, Bi or Po can be far wider than the real one, as it is in PbTe and Bi₂Te₃.", "With spin–orbit coupling a gap in r²SCAN+rVV10 is usually too narrow, so it needn't be nearer the real one than the gap without."], "caution": "Some of these results are doubtful; see the notes after them.", "values": {"electron_frohlich_coupling": null, "electron_polaron_binding_meV": null, "electron_polaron_mass_m_e": null, "hole_frohlich_coupling": null, "hole_polaron_binding_meV": null, "hole_polaron_mass_m_e": null, "mean_longitudinal_polar_phonon_meV": null}, "structure": {"cell": {"a": 4.954, "c": 36.17}, "sites": [["Sr", "4c", 0, 0.5, 0], ["Sr", "4d", 0, 0.5, 0.25], ["Sr", "4e", 0, 0, 0.0823], ["Sr", "4e", 0, 0, 0.34], ["Bi", "4e", 0, 0, 0.1778], ["Bi", "4e", 0, 0, 0.4328], ["O", "2a", 0, 0, 0], ["F", "4e", 0, 0, 0.2711]], "relaxed_in": "r²SCAN+rVV10", "starting_structure": "a calculated one, made by putting other elements into a structure from the Materials Project or the Crystallography Open Database and relaxing it with the learned potential PET-OMat"}, "ground_state": {"method": "r²SCAN+rVV10", "program": "dft", "energy_above_hull_meV_per_atom": 18, "magnetic_order": "none"}, "notes_on_the_results": {"notes": ["A vibration at Γ is imaginary, at 36i cm⁻¹, so the crystal would distort. That vibration's kinetic energy is 56% Sr and 40% O. The model can't be solved with that vibration. ε∞, which doesn't depend on the vibrations, is 7.61."]}, "run_times": {"this_property": ["r²SCAN+rVV10 finite-difference Γ-point phonons with their ground state (15 atoms, 49 k-points): 17 min on 4 vCPUs (AMD EPYC 7R43).", "r²SCAN+rVV10 finite-difference Γ-point phonons with their ground state (15 atoms, 200 k-points): 4.5 min on 16 vCPUs (AMD EPYC).", "r²SCAN DFPT permittivity and Born charges with their ground state (15 atoms, 49 k-points, 200-point k-mesh for the density and further k-points of its own for the field's response): 95 s on 16 vCPUs (AMD EPYC).", "r²SCAN+rVV10 single point with band energies (15 atoms, 25 k-points, bands at 49 k-points): 17 s on 16 vCPUs (Intel Xeon).", "Together these used 2.8 vCPU-hours."]}}